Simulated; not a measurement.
{"formula": "MgPtAuIn", "space_group": "F-43m", "property": "optical response and colour of a metal", "method": {"name": "r²SCAN", "program": "dft", "known_error": "In our tests on 21 metals, its reflectance near 633 nm missed the measured one by 4 percentage points in the median, but by 19 to 28 in copper, TiN and AuAl₂, and in an earlier test by 38 in VN."}, "notes": ["The spectrum is that of independent particles, without local fields or spin–orbit coupling. The free electrons' damping isn't calculated, but taken as 0.1 eV. The transitions between bands are smeared by 0.1 eV, and their lifetimes, which would smooth peaks and dips, are left out.", "A reflectance is a flat surface's at normal incidence, and the colour is that of its mirror reflection in daylight. They and ε are means over polarisations. The film is free-standing and has that mean ε, and the sunlight is AM1.5G. The sphere is far smaller than the wavelength, and a value for a range is a mean over photon energy. The dip is the lowest clear local minimum from 390 to 750 nm, and its place is only rough.", "r²SCAN puts the filled d bands of Au too high, so any transitions from them begin too low, in a true metal by some tenths of an eV.", "The lowest plasmon is taken as the first energy at which ε₁ rises through zero with an ε₂ under 2, or under 5 if that zero is sharp. The strongest peak of energy loss can lie far higher. Over 8 eV ε₁ often grazes zero, so the plasmon can be many eV wide, and another zero could have counted. Its energy hasn't been tested against measurement."], "values": {"unscreened_plasma_energy_of_free_electrons_eV": 8.0, "lowest_plasmon_eV": 11.4, "interband_onset_eV": null, "reflectance_percent": {"450 nm": 70, "550 nm": 68, "633 nm": 60, "650 nm": 59}, "permittivity_at_633_nm": {"ε1": -6.5, "ε2": 18}, "dip_in_reflectance": {"wavelength_nm": 650, "reflectance_percent": 59}, "interband_ε2": {"0.5 eV": 48, "0.75 eV": 24, "1 eV": 25, "1.25 eV": 13, "1.5 eV": 10, "2 eV": 18, "3 eV": 6.4, "5 eV": 4.8}, "plasmonic_quality_−ε1/ε2_at_633_nm": 0.36, "colour_CIELAB": {"L*": 86, "a*": -6, "b*": -2, "C*": 7}, "sunlight_absorbed_by_an_opaque_piece_percent": 24, "daylight_through_a_10_nm_film_percent": 21, "absorption_of_a_small_sphere_in_water_um2_per_um3": {"400 to 700 nm": 19, "700 to 1350 nm": 3.7}, "mean_interband_ε2_from_800_to_2500_nm": 22}, "structure": {"cell": {"a": 6.547}, "sites": [["Mg", "4a", 0, 0, 0], ["Pt", "4c", 0.25, 0.25, 0.25], ["Au", "4d", 0.75, 0.75, 0.75], ["In", "4b", 0.5, 0.5, 0.5]], "relaxed_in": "r²SCAN", "starting_structure": "a calculated one from the Alexandria database"}, "ground_state": {"method": "r²SCAN", "program": "dft", "energy_above_hull_meV_per_atom": 75, "magnetic_order": "none"}, "notes_on_the_results": {"notes": ["The mean ε₁ first rises through zero at 9.14 eV, but with an ε₂ of 2.8 that is too damped to count as a plasmon. With such a loss a zero counts only if its width is under a fifth of its energy, and this one's width is 5.60 eV. The lowest zero that is sharp, or has little loss, is the plasmon at 11.40 eV.", "Up to 8 eV, the mean ε₂ of the transitions between bands has local peaks of 48 at 0.5 eV and 20 at 2.2 eV. It is already over 1 at 0.3 eV, the lowest energy that is looked at, so no onset is given. A clear window, in which it stays under 1 just above the plasmon, is looked for only where the plasmon lies under 5 eV.", "Between 0.5 and 5 eV, a small sphere of it in water absorbs with its most prominent peak at 1.83 eV, where its cross-section for each volume is 13 μm² per μm³ and ε is −7.6 + 14i. By 5 eV that cross-section has risen further, to 82. The sphere's plasmon needs ε₁ near −3.5 and a small ε₂."]}, "run_times": {"this_property": ["r²SCAN single point with independent-particle optics (4 atoms, 1,024 k-points, 58 bands, k·p interpolation between the k-points): 22 s on 4 vCPUs (AMD EPYC)."]}}